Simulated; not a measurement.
{"what": "The passage of one Cd atom through monolayer h-BN with a four-atom hole (one N and its three neighbours) whose 6 rim atoms each carry one H.", "series": ["Metals through monolayer h-BN with a four-atom hole (one N and its three neighbours) whose 6 rim atoms each carry one H (the metal changes)", "Cd through openings in monolayer h-BN (the opening changes)"], "method": "Plane-wave PAW DFT in our DFT code, with a smooth cutoff about 510 eV, Gaussian smearing of 0.01 eV, a dipole correction and a search for lower electronic states at each minimum and top. Structures, and every value that names no other method, are from r²SCAN+rVV10 on Γ alone, at its own lattice constant. The values of HSE06+rVV10, rev-vdW-DF2, RPBE are single points at those structures, and not their own minima or saddles. HSE06's rVV10 has our DFT code's own fitted damping. RPBE has no dispersion. The periodic cell is neutral, with one guest, and the sheet free-standing, with no substrate, metal film or field. Energies are static, with no zero-point or thermal terms, and with collinear spin and no spin–orbit coupling.", "search": "The learned potential PET-MAD-S 1.6 proposed the structures: it dropped the atom on up to ten spots of each face (or of one, where they're alike) and put it at 16 random places in the sheet, all within 3.1 Å of the defect's middle, and relaxed 4 ways through, of which 1 had its minima relaxed in DFT. The minima and tops given here were then relaxed in r²SCAN+rVV10, with every atom free and the cell fixed, the tops by a climbing elastic band. The atom was also dropped into the widest channel in r²SCAN+rVV10 itself. The path is the lowest over all those hops, which may be joined through copies by symmetry. Hops that looked far lower than the highest weren't climbed. No path was tried on which the atom stays behind in place of one of the sheet's, so a lower route may exist.", "lab_check": "The barriers are unchecked, as we found no measured one for a metal's passage through a known opening. Against related measurements, mostly on supported sheets or bulk crystals, r²SCAN+rVV10 missed two of our marks. Taking a top under the free atom's energy plus 0.3 eV as passable, it gave 4 of 5 reported outcomes (3 of them inferred with DFT's help), but not the only one that was blocked, Au at bilayer silica. For K on graphene it gave a binding 46% (0.46 eV) stronger, and a height just over 7% lower, than those on graphite, against marks of 25% and 7%. It met our marks on 6 bond lengths in graphene's holes (1.2% off on average; 4 are EXAFS fits of N-doped carbon powders) and on adatoms' sites and magnetism (5 of 6 right, but not Co's site).", "known_errors": "The search can miss a lower path or minimum. A second one, with other random starts and twice the effort, moved 5 of 58 random cases' barriers by over 0.1 eV: one down by 0.4 eV (53%), and four up by 8 to 14%. Another learned potential led DFT to a barrier over 0.1 eV lower in 2 of 27 (by 4 to 5%), and to such a deeper minimum in 1 of 28 (by 7% of its binding). Cells about twice as large moved 10 barriers by 0.05 eV on average (1.5% of their mean, but 45% of the smallest), and their binding energies by up to 7%, though the cases that depend most on the k-mesh weren't among them. In 4 cases VASP, on the same structures, differed by up to 0.02 eV in the barrier (at most 8%) and up to 0.13 eV in the binding energy (29% of that one).", "definitions": "A minimum counts if the guest has pulled none of the sheet's atoms from its place and lies within 3.9 Å of the defect's axis, or else only where no other was found. A landing is the lowest such one that an atom dropped from that side relaxed into, which can lie within the sheet, or at which the proposed paths stopped at over 0.5 Å from the middle on that side, if the way from there has the same top. A barrier is the path's top over that landing, so it leaves out the energy to get away again afterwards. The binding energy is the free atom's and the empty sheet's, less that of the deepest minimum that counts, which needn't lie on the path. A height is over the sheet's middle plane, as that lies about the atom. The solid metal is hcp Cd.", "empty_sheet": {"cell": "B33N35H6", "unstrained_lattice_constant_A": 2.499, "faces_are_alike": true, "widest_straight_channel_radius_to_the_nuclei_A": 1.78, "buckling_A": 1.79, "cell_moment_muB": {"r²SCAN+rVV10": 0.0, "HSE06+rVV10": 0.0, "rev-vdW-DF2": 0.0, "RPBE": 0.0}, "highest_filled_and_lowest_empty_level_from_the_upper_vacuum_eV": {"r²SCAN+rVV10": [-5.99, -0.99], "HSE06+rVV10": [-6.55, -1.15]}, "about": "This is the lowest form that was found from starts near the plain cut. One whose atoms have hopped to other sites could be lower.", "largest_move_as_the_opening_relaxed_A": 1.51}, "free_atom_moment_muB": {"r²SCAN+rVV10": 0.0, "HSE06+rVV10": 0.0, "rev-vdW-DF2": 0.0, "RPBE": 0.0}, "energies": {"barrier_from_above_eV": {"r²SCAN+rVV10": 2.17, "HSE06+rVV10": 2.34, "rev-vdW-DF2": 2.24, "RPBE": 2.5}, "binding_energy_eV": {"r²SCAN+rVV10": 0.23, "HSE06+rVV10": 0.21, "rev-vdW-DF2": 0.17, "RPBE": -0.13}, "top_over_the_free_atom_eV": {"r²SCAN+rVV10": 1.95, "HSE06+rVV10": 2.13, "rev-vdW-DF2": 2.07, "RPBE": 2.62}, "deepest_minimum_over_the_solid_metal_eV": {"r²SCAN+rVV10": 1.1}, "top_over_the_solid_metal_eV": {"r²SCAN+rVV10": 3.27}, "deepest_minimum_over_an_adatom_on_the_perfect_sheet_eV": {"r²SCAN+rVV10": -0.06, "HSE06+rVV10": -0.05, "rev-vdW-DF2": -0.04, "RPBE": 0.01}, "top_over_an_adatom_on_the_perfect_sheet_eV": {"r²SCAN+rVV10": 2.12, "HSE06+rVV10": 2.29, "rev-vdW-DF2": 2.2, "RPBE": 2.5}}, "agreement": {"barrier_from_above": "The 4 functionals span 0.33 eV (15% of r²SCAN+rVV10's value), and agree on the sign.", "binding_energy": "The 4 functionals span 0.36 eV (157% of r²SCAN+rVV10's value), and differ in sign.", "top_over_the_free_atom": "The 4 functionals span 0.67 eV (34% of r²SCAN+rVV10's value), and agree on the sign."}, "rates": {"about": "log₁₀ of the passages a second of an atom at the upper landing, by Arrhenius's law with an assumed, and not calculated, attempt frequency of 10¹³ per second. It leaves out getting away on the far side, and the atom's leaving by easier ways.", "at_100_C": {"r²SCAN+rVV10": -16.3, "HSE06+rVV10": -18.6, "rev-vdW-DF2": -17.3, "RPBE": -20.8, "spread_in_decades": 4.5}, "at_400_C": {"r²SCAN+rVV10": -3.2, "HSE06+rVV10": -4.5, "rev-vdW-DF2": -3.8, "RPBE": -5.7, "spread_in_decades": 2.5}}, "landing_from_above": {"height_A": 3.13, "nearest_neighbours_A": {"H": [3.18, 3.21], "B": [3.38]}, "guest_hirshfeld_moment_muB": 0.0, "guest_bader_charge_e": 0.04, "largest_move_of_a_sheet_atom_A": 0.05, "cell_moment_muB": {"r²SCAN+rVV10": 0.0, "HSE06+rVV10": 0.0, "rev-vdW-DF2": 0.0, "RPBE": 0.0}, "highest_filled_and_lowest_empty_level_from_the_upper_vacuum_eV": {"r²SCAN+rVV10": [-5.92, -1.56], "HSE06+rVV10": [-6.08, -1.49]}}, "top_of_the_path": {"height_A": 0.08, "nearest_neighbours_A": {"H": [2.19, 2.23, 2.34, 2.36], "N": [2.63, 2.64]}, "guest_hirshfeld_moment_muB": 0.0, "guest_bader_charge_e": 0.1, "largest_move_of_a_sheet_atom_A": 0.85, "cell_moment_muB": {"r²SCAN+rVV10": 0.0, "HSE06+rVV10": 0.0, "rev-vdW-DF2": 0.0, "RPBE": 0.0}, "highest_filled_and_lowest_empty_level_from_the_upper_vacuum_eV": {"r²SCAN+rVV10": [-4.49, -1.74], "HSE06+rVV10": [-4.79, -1.63]}, "energy_of_bending_the_sheet_alone_eV": 0.87}, "path": {"about": "From above to below, in r²SCAN+rVV10. Energies count from the landing from above, and the images' include the smearing's entropy.", "steps": [{"minimum_eV": 0.0, "height_A": 3.13, "nearest_neighbours_A": {"H": [3.18, 3.21], "B": [3.38]}}, {"hop": "climbed", "top_eV": 2.17, "images_height_A": [3.13, 2.92, 2.35, 1.4, 0.08, -1.21, -2.44, -2.91, -3.13], "images_eV": [0.0, 0.07, 0.46, 1.46, 2.17, 1.4, 0.31, 0.07, 0.0], "images_cell_moment_muB": [0, 0, 0, 0, 0, 0, 0, 0, 0]}, {"minimum_eV": 0.0, "height_A": -3.13, "nearest_neighbours_A": {"H": [3.18, 3.21], "B": [3.38]}}], "crosses_this_far_from_the_axis_A": 0.4}, "structures": {"about": "Cartesian positions in Å, from r²SCAN+rVV10, of the guest and of 24 of the sheet's atoms about its way.", "cell": [[14.996, 0.0, 0.0], [-7.498, 12.987, 0.0], [0.0, 0.0, 14.0]], "empty": ["B -2.49 2.89 -0.25", "N -1.26 2.27 -0.64", "B 1.25 -3.62 0.19", "N 1.32 -2.20 0.01", "N 2.57 -0.04 -0.01", "B 0.00 2.96 -0.64", "N 1.26 2.33 -0.90", "N 0.00 4.36 -0.31", "B 2.54 -1.47 0.00", "B 3.76 0.72 -0.18", "B 2.51 2.92 -0.52", "N -3.78 -2.18 0.30", "B -3.75 0.71 0.24", "N -2.59 -0.04 0.63", "N -3.72 2.15 -0.01", "B -1.27 -3.64 0.52", "B -2.57 -1.48 0.64", "N -1.39 -2.25 0.89", "H -0.58 -1.79 1.28", "H -1.76 0.47 0.88", "H -1.28 1.29 -0.89", "H 1.27 1.40 -1.28", "H 1.71 0.46 0.17", "H 0.46 -1.71 -0.17"], "landing_from_above": ["Cd 0.42 2.09 2.56", "B -2.50 2.89 -0.28", "N -1.26 2.28 -0.69", "B 1.25 -3.62 0.20", "N 1.32 -2.20 0.02", "N 2.56 -0.04 -0.02", "B 0.00 2.97 -0.68", "N 1.26 2.34 -0.93", "N 0.00 4.36 -0.32", "B 2.54 -1.47 0.00", "B 3.76 0.72 -0.18", "B 2.51 2.92 -0.52", "N -3.77 -2.18 0.30", "B -3.75 0.71 0.21", "N -2.59 -0.04 0.60", "N -3.72 2.15 -0.03", "B -1.27 -3.64 0.52", "B -2.56 -1.48 0.62", "N -1.39 -2.25 0.89", "H -0.58 -1.79 1.27", "H -1.75 0.47 0.85", "H -1.28 1.30 -0.94", "H 1.27 1.40 -1.30", "H 1.70 0.45 0.16", "H 0.46 -1.71 -0.17"], "top_of_the_path": ["Cd -0.38 0.24 0.13", "B -2.50 2.91 -0.39", "N -1.32 2.39 -1.06", "B 1.29 -3.63 0.54", "N 1.42 -2.21 0.60", "N 2.65 -0.03 0.18", "B 0.00 3.02 -0.94", "N 1.27 2.37 -1.14", "N 0.01 4.37 -0.47", "B 2.60 -1.46 0.30", "B 3.79 0.72 -0.21", "B 2.52 2.93 -0.67", "N -3.79 -2.20 0.32", "B -3.80 0.70 0.32", "N -2.82 -0.07 1.07", "N -3.69 2.13 -0.03", "B -1.31 -3.66 0.76", "B -2.69 -1.52 0.94", "N -1.53 -2.32 1.28", "H -0.79 -1.87 1.79", "H -2.16 0.44 1.63", "H -1.41 1.52 -1.57", "H 1.29 1.41 -1.45", "H 1.82 0.48 0.41", "H 0.57 -1.67 0.63"]}, "run_times": ["relaxation with r²SCAN+rVV10 in our DFT code (2 atoms): 4 s on 8 vCPUs (AMD EPYC).", "starting structures, relaxed by the learned potential PET-MAD-S 1.6 (74 atoms): 88 s on 4 vCPUs (AMD EPYC).", "r²SCAN+rVV10 relaxations in our DFT code, with searches for lower electronic states, 17 runs (74 to 75 atoms): 35 to 393 s each on 16 vCPUs (AMD EPYC, Intel Xeon).", "a search for resting places and paths, by the learned potential PET-MAD-S 1.6 (75 atoms): 211 s on 8 vCPUs (Intel Xeon).", "r²SCAN+rVV10 climbing elastic band in our DFT code, with a search for lower electronic states at its top (75 atoms): 390 s on 16 vCPUs (Intel Xeon).", "single points in our DFT code, with searches for lower electronic states, by r²SCAN+rVV10, rev-vdW-DF2, RPBE, 4 runs (1 to 75 atoms): 33 to 128 s each on 16 vCPUs (AMD EPYC, Intel Xeon).", "HSE06+rVV10 single point in our DFT code, started from r²SCAN+rVV10's, with searches for lower electronic states, 2 runs (75 atoms): 23 to 29 s each on one H100.", "single points in our DFT code, with searches for lower electronic states, by r²SCAN+rVV10 (74 atoms): 41 s on 16 vCPUs (Intel Xeon).", "HSE06+rVV10 single point in our DFT code, started from r²SCAN+rVV10's, with searches for lower electronic states, 2 runs (1 to 74 atoms): 11 to 24 s each on one H200.", "r²SCAN+rVV10 relaxation of the solid metal in our DFT code (2 atoms): 16 s on 8 vCPUs (Intel Xeon)."]}